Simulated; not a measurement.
{"material": "amorphous Si₈₄Zn₁₆ oxide", "family": "silicate glasses and oxynitrides", "design": {"base": "Si", "second": "Zn", "second_percent": 16, "third": null, "third_percent": 0, "fourth": null, "fourth_percent": 0, "nitrogen": 0}, "nominal_atomic_percent": {"O": 64.79, "Si": 29.58, "Zn": 5.63}, "method": "One cell of this glass, which learned potentials quenched from the melt and DFT then relaxed. One cell's values scatter about the glass's. Springs kept the hot anions from pairing. So fast a quench leaves more disorder than a real glass has, and the composition may really crystallise or unmix. VASP then calculated the cells in r²SCAN+rVV10 at one k-point, without spin. A cell counts as relaxed if no force is over 0.15 eV/Å. A learned potential proposes how the ions follow a strain or a field, and directions in which it slides are pinned. That can leave one cell's modulus a fifth too high. The moduli are Voigt's averages, an upper bound. Neighbours are counted within 1.32 times the cation's usual distance to its three nearest anions, and their means are over the cations. The mean bond length averages each kind of bond's median. The formation energy is from the elements' crystals and molecules, whose runs had their own cutoff and k-meshes, with no correction. The electrons' responses are plain r²SCAN's. The spectrum is of independent electrons on a finer mesh, with the empty bands raised by HSE06's shift. Tauc's line is fitted where α is 30,000 to 200,000 per cm, and no gap is given where it ends well below the cells' lowest transitions. The index is at 633 nm, from ε∞ in a finite field, with that spectrum's dispersion.", "check_against_measurements": {"summary": "Against measurements on dense films and bulk glasses of oxides and oxynitrides, this method's mean error, and its root-mean-square error in a change, were: density 1% low and 5% (45 cases); Young's modulus 18% low and 21% (29 cases); index 1% high and 3% (34 cases); dielectric constant κ 3% low and 37% (76 cases); Tauc gap 13% low and 23% (31 cases, and 1 with no value). Over amorphous materials of all sorts, they were 1% high and 2% for 50 bond lengths, and 1% high and 13% for 53 coordination numbers. No formation energy or thermal conductivity was compared.", "properties": {"density": {"bar": "met", "least_change_taken_as_resolved": "12%"}, "Young's modulus": {"bar": "missed, with an error in a change of 21% (23% among films), against a bar of 11% and 64% for predicting no change", "least_change_taken_as_resolved": "26%"}, "refractive index": {"bar": "missed, with an error in a change of 4.1% among films, against a bar of 3.5% and 19% for predicting no change", "least_change_taken_as_resolved": "7%"}, "dielectric constant κ": {"bar": "missed, with an error in a change of 37% (45% among films), against a bar of 15% and 90% for predicting no change", "least_change_taken_as_resolved": "57%"}, "Tauc gap": {"bar": "missed, with an error in a change of 23%, against a bar of 9% and 39% for predicting no change", "least_change_taken_as_resolved": "26%"}, "mean bond length": {"bar": "missed, with an error in a change of 2.7% among films, against a bar of 2% and 22% for predicting no change", "least_change_taken_as_resolved": "4%"}, "mean coordination number": {"bar": "missed, with an error in a change of 13% (15% among films), against a bar of 10% and 69% for predicting no change", "least_change_taken_as_resolved": "17%"}}}, "atoms_in_the_cell": {"O": 64, "Si": 29, "Zn": 6}, "density_g_per_cm3": 2.627, "youngs_modulus_gpa": 74.514, "mean_coordination": 3.971, "mean_bond_length_angstrom": 1.674, "formation_energy_ev_per_atom": -2.778, "bulk_modulus_gpa": 40.599, "shear_modulus_gpa": 31.201, "failures": [], "structure_from_the_learned_potential": {"cubic_cell_side_angstrom": 11.263, "positions_angstrom": {"O": [[10.376, 4.368, 2.468], [5.231, 2.749, 11.088], [8.297, 7.799, 1.398], [8.523, 9.026, 3.676], [4.709, 9.319, 9.812], [10.782, 2.038, 3.556], [1.947, 0.403, 1.003], [3.535, 4.718, 0.526], [10.4, 5.656, 9.245], [1.29, 0.057, 7.619], [3.635, 7.181, 10.813], [9.624, 11.253, 4.719], [0.317, 1.346, 10.232], [7.836, 4.916, 9.028], [5.622, 9.243, 7.047], [9.059, 0.659, 10.128], [6.633, 7.164, 3.341], [3.452, 9.371, 0.97], [3.466, 9.302, 5.649], [7.12, 1.171, 0.954], [4.954, 6.449, 8.258], [3.855, 10.985, 7.612], [6.374, 0.627, 9.922], [7.692, 10.077, 5.864], [5.471, 4.846, 2.891], [1.271, 10.675, 5.033], [5.188, 0.147, 5.374], [10.385, 4.768, 5.085], [2.095, 6.721, 1.582], [2.506, 1.646, 5.789], [7.832, 7.495, 10.115], [11.21, 1.523, 6.14], [3.726, 3.062, 3.979], [1.843, 8.431, 3.677], [9.712, 3.176, 9.919], [7.787, 10.275, 8.453], [8.364, 2.587, 2.762], [4.585, 0.389, 0.705], [7.424, 0.149, 3.429], [7.826, 7.845, 7.474], [9.397, 6.589, 3.45], [8.979, 2.542, 5.444], [0.893, 6.019, 3.691], [1.424, 5.703, 10.568], [10.16, 2.099, 0.975], [6.171, 3.373, 4.94], [5.851, 8.18, 0.607], [3.98, 4.194, 9.285], [2.286, 8.993, 8.385], [5.574, 5.909, 5.308], [10.88, 8.624, 8.433], [1.108, 3.95, 8.607], [5.739, 4.215, 7.349], [5.752, 2.12, 2.788], [7.925, 4.967, 6.001], [3.233, 4.881, 6.825], [1.072, 8.328, 6.168], [2.533, 0.013, 9.864], [2.612, 2.494, 10.769], [7.763, 9.895, 11.095], [3.413, 10.991, 3.059], [1.321, 6.587, 8.114], [9.761, 3.829, 7.487], [3.761, 6.688, 3.593]], "Si": [[0.789, 5.427, 9.112], [0.965, 8.129, 7.778], [9.932, 2.811, 2.391], [8.185, 7.603, 2.989], [4.412, 8.585, 11.191], [7.266, 9.333, 7.226], [9.232, 4.062, 5.957], [1.356, 0.605, 6.099], [2.686, 6.076, 0.236], [7.729, 10.995, 9.906], [1.825, 1.098, 10.822], [4.384, 4.949, 7.925], [2.18, 6.936, 3.161], [5.763, 1.232, 0.035], [7.208, 1.467, 2.527], [7.404, 8.341, 0.156], [10.604, 5.507, 3.632], [5.248, 3.409, 3.603], [10.072, 1.787, 10.657], [3.855, 3.521, 10.735], [2.537, 10.628, 8.431], [1.946, 9.182, 5.094], [6.346, 4.626, 5.928], [3.348, 10.915, 1.498], [4.584, 10.318, 6.311], [5.336, 6.245, 3.73], [10.086, 1.498, 4.905], [8.255, 10.423, 4.412], [9.309, 4.446, 9.005]], "Zn": [[6.87, 6.496, 8.674], [9.292, 7.847, 8.911], [3.025, 3.48, 5.712], [3.901, 1.029, 4.269], [0.176, 2.696, 7.723], [4.274, 8.186, 8.401]]}}, "structure_relaxed_by_dft": {"cubic_cell_side_angstrom": 11.213, "positions_angstrom": {"O": [[10.389, 4.319, 2.468], [5.193, 2.759, 10.997], [8.261, 7.737, 1.384], [8.551, 8.97, 3.643], [4.687, 9.308, 9.755], [10.774, 2.003, 3.58], [1.88, 0.403, 0.968], [3.528, 4.739, 0.528], [10.324, 5.641, 9.145], [1.313, 0.136, 7.615], [3.557, 7.181, 10.731], [9.618, 11.165, 4.716], [0.306, 1.387, 10.069], [7.763, 4.858, 9.006], [5.604, 9.19, 7.004], [9.018, 0.643, 10.076], [6.613, 7.175, 3.344], [3.413, 9.347, 0.954], [3.462, 9.254, 5.611], [7.086, 1.175, 0.921], [4.927, 6.438, 8.215], [3.87, 10.968, 7.534], [6.327, 0.622, 9.851], [7.657, 10.007, 5.816], [5.485, 4.848, 2.869], [1.28, 10.654, 5.026], [5.196, 0.143, 5.289], [10.351, 4.695, 5.102], [2.055, 6.698, 1.583], [2.52, 1.673, 5.746], [7.787, 7.45, 10.059], [11.159, 1.523, 6.153], [3.701, 3.092, 3.933], [1.821, 8.408, 3.649], [9.645, 3.195, 9.987], [7.76, 10.211, 8.405], [8.363, 2.568, 2.721], [4.535, 0.42, 0.696], [7.426, 0.133, 3.384], [7.811, 7.772, 7.426], [9.356, 6.511, 3.45], [8.908, 2.482, 5.421], [0.907, 5.979, 3.728], [1.374, 5.655, 10.518], [10.212, 1.998, 1.004], [6.153, 3.352, 4.912], [5.796, 8.119, 0.596], [3.894, 4.209, 9.22], [2.289, 8.996, 8.338], [5.582, 5.886, 5.296], [10.829, 8.614, 8.421], [1.077, 3.936, 8.488], [5.672, 4.177, 7.321], [5.741, 2.117, 2.765], [7.911, 4.905, 6.04], [3.2, 4.945, 6.738], [1.062, 8.314, 6.145], [2.582, 0.082, 9.807], [2.554, 2.543, 10.745], [7.699, 9.843, 11.053], [3.352, 10.973, 3.043], [1.333, 6.587, 8.094], [9.705, 3.683, 7.52], [3.751, 6.67, 3.587]], "Si": [[0.774, 5.394, 9.037], [0.963, 8.121, 7.754], [9.945, 2.764, 2.398], [8.174, 7.549, 2.979], [4.369, 8.557, 11.124], [7.253, 9.26, 7.178], [9.208, 3.977, 5.987], [1.359, 0.65, 6.072], [2.632, 6.066, 0.226], [7.677, 10.931, 9.853], [1.812, 1.13, 10.751], [4.329, 4.952, 7.863], [2.168, 6.904, 3.162], [5.721, 1.244, 0.011], [7.194, 1.459, 2.5], [7.355, 8.282, 0.155], [10.576, 5.445, 3.656], [5.234, 3.411, 3.573], [10.009, 1.771, 10.638], [3.819, 3.548, 10.677], [2.572, 10.621, 8.386], [1.935, 9.157, 5.064], [6.331, 4.588, 5.921], [3.296, 10.887, 1.481], [4.594, 10.274, 6.24], [5.329, 6.238, 3.723], [10.054, 1.465, 4.92], [8.25, 10.358, 4.378], [9.243, 4.4, 8.977]], "Zn": [[6.822, 6.443, 8.647], [9.273, 7.742, 8.861], [2.948, 3.521, 5.66], [3.878, 1.063, 4.24], [0.161, 2.428, 8.02], [4.256, 8.175, 8.326]]}}, "run_times": ["melt and quench on the learned potential PET-MAD-S 1.6 (with VASP's single points, to correct its pressure), 4 runs (100 to 102 atoms): 5,287 to 7,011 s each on 4 vCPUs (AMD EPYC).", "r²SCAN+rVV10 relaxation in VASP, 6 runs (99 to 102 atoms): 599 to 2,643 s each on 16 vCPUs (AMD EPYC, Intel Xeon).", "r²SCAN response to a field in VASP, 4 runs (99 to 102 atoms): 860 to 1,718 s each on 16 vCPUs (AMD EPYC, Intel Xeon).", "r²SCAN response to a field in VASP (again, by damped steps, as the Born charges had missed their sum rule), 2 runs (100 to 102 atoms): 1,259 to 1,748 s each on 16 vCPUs (Intel Xeon).", "r²SCAN+rVV10 force constants in VASP, 4 runs (99 to 102 atoms): 790 to 2,014 s each on 16 vCPUs (AMD EPYC, Intel Xeon).", "r²SCAN+rVV10 elastic constants in VASP, 6 runs (99 to 102 atoms): 1,407 to 2,303 s each on 16 vCPUs (AMD EPYC, Intel Xeon).", "HSE06 levels in VASP, 4 runs (99 to 102 atoms): 138 to 295 s each on 16 vCPUs (AMD EPYC, Intel Xeon).", "r²SCAN optical spectrum in VASP, 4 runs (99 to 102 atoms): 391 to 714 s each on 16 vCPUs (AMD EPYC, Intel Xeon).", "melt and quench on the learned potential PET-MAD-S 1.6, 2 runs (99 atoms): 6,612 to 10,519 s each on 4 vCPUs (AMD EPYC)."]}